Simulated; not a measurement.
{"formula": "MoZn", "space_group": "I4/mmm", "property": "optical response and colour of a metal", "method": {"name": "r²SCAN", "program": "dft", "known_error": "In our tests on 21 metals, its reflectance near 633 nm missed the measured one by 4 percentage points in the median, but by 19 to 28 in copper, TiN and AuAl₂, and in an earlier test by 38 in VN."}, "notes": ["The spectrum is that of independent particles, without local fields or spin–orbit coupling. The free electrons' damping isn't calculated, but taken as 0.1 eV. The transitions between bands are smeared by 0.1 eV, and their lifetimes, which would smooth peaks and dips, are left out.", "A reflectance is a flat surface's at normal incidence, and the colour is that of its mirror reflection in daylight. They and ε are means over polarisations. The film is free-standing and has that mean ε, and the sunlight is AM1.5G. The sphere is far smaller than the wavelength, and a value for a range is a mean over photon energy. The dip is the lowest clear local minimum from 390 to 750 nm, and its place is only rough.", "The lowest plasmon is taken as the first energy at which ε₁ rises through zero with an ε₂ under 2, or under 5 if that zero is sharp. The strongest peak of energy loss can lie far higher. Over 8 eV ε₁ often grazes zero, so the plasmon can be many eV wide, and another zero could have counted. Its energy hasn't been tested against measurement."], "structure": {"cell": {"a": 4.468, "c": 11.894}, "sites": [["Mo", "4d", 0, 0.5, 0.25], ["Mo", "4e", 0, 0, 0.1305], ["Zn", "4c", 0, 0.5, 0], ["Zn", "4e", 0, 0, 0.3793]], "relaxed_in": "r²SCAN", "starting_structure": "a calculated one from the Open Quantum Materials Database"}, "values": {"unscreened_plasma_energy_of_free_electrons_eV": 4.06, "least_unscreened_plasma_energy_over_polarisations_eV": 2.87, "polarisation_of_plasmon_and_onset": "across c", "lowest_plasmon_eV": 18.1, "interband_onset_eV": null, "reflectance_percent": {"450 nm": 53, "550 nm": 55, "633 nm": 54, "650 nm": 55}, "permittivity_at_633_nm": {"ε1": 5.6, "ε2": 24}, "dip_in_reflectance": {"wavelength_nm": 400, "reflectance_percent": 49}, "interband_ε2": {"0.5 eV": 49, "0.75 eV": 39, "1 eV": 37, "1.25 eV": 32, "1.5 eV": 30, "2 eV": 24, "3 eV": 18, "5 eV": 12}, "colour_CIELAB": {"L*": 79, "a*": -2, "b*": 2, "C*": 2}, "sunlight_absorbed_by_an_opaque_piece_percent": 42, "daylight_through_a_10_nm_film_percent": 17, "width_of_hyperbolic_range_eV": 0.0, "absorption_of_a_small_sphere_in_water_um2_per_um3": {"400 to 700 nm": 11, "700 to 1350 nm": 4.2}, "mean_interband_ε2_from_800_to_2500_nm": 37}, "ground_state": {"method": "r²SCAN", "program": "dft", "energy_above_hull_meV_per_atom": 96, "magnetic_order": "none"}, "notes_on_the_results": {"notes": ["The free electrons' plasma energy is 4.06 eV (4.5 across c and 2.9 along c). The plasmon is given for light polarised across c, where the crystal conducts best. That polarisation's ε₁ first rises through zero at 1.37 eV, but with an ε₂ of 31 that is too damped to count as a plasmon. The lowest zero that is sharp, or has little loss, is the plasmon at 18.10 eV.", "For light polarised across c, the ε₂ of the transitions between bands is already over 1 at 0.3 eV, the lowest energy that is looked at, so no onset is given. A clear window, in which it stays under 1 just above the plasmon, is looked for only where the plasmon lies under 5 eV.", "The absorption of a small sphere of it in water has no strong, clear peak between 0.5 and 5 eV, but rises to 42 μm² per μm³ by 5 eV. The sphere's plasmon needs ε₁ near −3.5 and a small ε₂.", "From 0.42 eV to 1.36 eV, ε₁ is negative for one polarisation and positive for another, and that is the widest of several such stretches. But to count as hyperbolic it has to be larger in size than ε₂ in both, and no such range is 0.05 eV wide. Within that stretch it comes nearest at 0.59 eV, where ε is −31 + 59i across c and 18 + 35i along c."]}, "run_times": {"this_property": ["r²SCAN single point with independent-particle optics (8 atoms, 512 k-points, 110 bands, k·p interpolation between the k-points): 50 s on 4 vCPUs (AMD EPYC)."]}}